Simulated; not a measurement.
{"formula": "Hf3GeO8", "space_group": "P-43m", "property": "infrared spectrum", "method": {"name": "r²SCAN, from the harmonic vibrations at Γ and the Born charges", "program": "dft", "known_error": "In our tests of r²SCAN on 200 measured infrared and Raman lines of 41 crystals, half of the frequencies were within 1.6% and nine in ten within 7%, soft ones worst, but no intensity was compared with a measurement."}, "notes": ["By symmetry, the optical modes are 2A1 + 2E, seen in Raman spectra alone; 6T2, seen in both Raman and infrared spectra; and 3T1, seen in neither.", "Only a few kinds of bond are examined in naming a mode's motion, so it may also stretch others.", "The lines are at their harmonic, transverse frequencies. Stability away from Γ wasn't calculated. Intensities are areas, averaged over directions and for a mole of the formula as it's written. A relative one has the largest as 100, and is null where symmetry forbids the line. Only the main shares of the kinetic energy are given.", "The values leave out spin–orbit coupling.", "The remaining notes are on the crystal's structure and ground state.", "The gap in r²SCAN is typically 20 to 30% too narrow, by our tests."], "values": {"infrared_active_lines": 6, "strongest_line_cm-1": 540, "its_intensity_km_per_mol": 4106, "total_intensity_km_per_mol": 11063, "highest_polar_longitudinal_frequency_cm-1": 771, "lines": [{"frequency_cm-1": 104, "symmetry": "T1", "relative_intensity": null, "raman_active": false, "kinetic_energy": "Hf 91%"}, {"frequency_cm-1": 180, "symmetry": "T2", "relative_intensity": 18, "raman_active": true, "kinetic_energy": "Hf 57%, Ge 31%"}, {"frequency_cm-1": 229, "symmetry": "T2", "relative_intensity": 59, "raman_active": true, "kinetic_energy": "O 77%, Ge 22%"}, {"frequency_cm-1": 258, "symmetry": "T2", "relative_intensity": 36, "raman_active": true, "kinetic_energy": "Hf 63%, O 23%"}, {"frequency_cm-1": 285, "symmetry": "T1", "relative_intensity": null, "raman_active": false, "kinetic_energy": "O 92%", "motion": "turns GeO₄ groups"}, {"frequency_cm-1": 287, "symmetry": "E", "relative_intensity": null, "raman_active": true, "kinetic_energy": "O 100%", "motion": "bends GeO₄ groups"}, {"frequency_cm-1": 437, "symmetry": "A1", "relative_intensity": null, "raman_active": true, "kinetic_energy": "O 100%"}, {"frequency_cm-1": 481, "symmetry": "T2", "relative_intensity": 51, "raman_active": true, "kinetic_energy": "O 84%"}, {"frequency_cm-1": 540, "symmetry": "T2", "relative_intensity": 100, "raman_active": true, "kinetic_energy": "O 95%", "motion": "stretches Hf–O"}, {"frequency_cm-1": 558, "symmetry": "T1", "relative_intensity": null, "raman_active": false, "kinetic_energy": "O 100%", "motion": "stretches Hf–O"}, {"frequency_cm-1": 702, "symmetry": "E", "relative_intensity": null, "raman_active": true, "kinetic_energy": "O 100%", "motion": "stretches Hf–O"}, {"frequency_cm-1": 749, "symmetry": "T2", "relative_intensity": 6, "raman_active": true, "kinetic_energy": "O 91%", "motion": "stretches Ge–O antisymmetrically"}, {"frequency_cm-1": 761, "symmetry": "A1", "relative_intensity": null, "raman_active": true, "kinetic_energy": "O 100%", "motion": "stretches Ge–O symmetrically"}]}, "structure": {"cell": {"a": 5.036}, "sites": [["Hf", "3c", 0, 0.5, 0.5], ["Ge", "1a", 0, 0, 0], ["O", "4e", 0.2043, 0.2043, 0.2043], ["O", "4e", 0.6997, 0.6997, 0.6997]], "relaxed_in": "r²SCAN", "starting_structure": "a calculated one from the Alexandria database"}, "ground_state": {"method": "r²SCAN", "program": "dft", "energy_above_hull_meV_per_atom": 13, "magnetic_order": "none"}, "notes_on_the_results": {"notes": ["The Born charges, as means over directions and each element's atoms, are 5.21 for Hf, 3.82 for Ge and −2.43 for O. A line's dipole needn't follow from the mean Born charges, since their principal values run from −3.13 to −1.54 for O. A flat surface's strongest phonon polariton, at which the permittivity is −1, lies at 679 cm⁻¹."]}, "run_times": {"this_property": ["r²SCAN DFPT Γ-point phonons, permittivity and Born charges with their ground state (12 atoms, 5×5×5 k-mesh, further k-points of its own for the field's response): 22 s on 16 vCPUs (AMD EPYC)."]}}